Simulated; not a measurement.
{"subject": "Diffusion of one W adatom on one layer of pseudomorphic Ag on Mo(110)", "series": ["Adatoms on one layer of pseudomorphic Ag on Mo(110), in which the adatom changes", "W adatoms on Mo(110), with a pseudomorphic cap beneath them, in which the cap changes"], "substrate": "The cell has Ag₁₆Mo₄₈ and one adatom, in 10.89 × 10.89 Å at 109°, and is 22.2 Å high. It was cut from the bcc crystal (a = 3.143 Å in r²SCAN+rVV10), with close-packed rows along x, and its lowest 32 atoms are held. The added element's arrangement is a chosen model, begun on the sites that continue the metal's own stacking, and wasn't compared with others, such as mixed, clustered or misfitted ones. The clean slab was relaxed in each semilocal method, also from one random shake, after which it distorted by up to 0.29 Å in PBEsol (which lowers the cell by 0.04 eV). Each method keeps its own lowest structure, and the others' began from r²SCAN+rVV10's. No other reconstruction was tried, whatever the real face does.", "method": {"r²SCAN+rVV10": "Plane-wave PAW in the DFT code, with a cutoff of 450 eV (the middle of a smooth one), 3 × 3 k-points centred on Γ, Gaussian smearing of 0.15 eV extrapolated to zero, and a dipole correction. Spin is collinear, with a free moment. Each site and saddle is converged to 0.03 eV/Å on DFT's own forces, and each saddle's DFT curvature along its path is negative or nearly zero, unless a doubt says otherwise. Forces had an SCF tolerance of 1e-6 eV an atom, which is looser than the default. Each energy had the default, and the program's search for lower electronic states.", "PBEsol": "Converged in the same way at its own lattice constant (-0.4%), with a cutoff of 420 eV. Its points began at r²SCAN+rVV10's, and it had no search of its own for other sites or paths.", "RPBE": "Converged in the same way at its own lattice constant (+1.0%), with a cutoff of 420 eV. Its points began at r²SCAN+rVV10's, and it had no search of its own for other sites or paths.", "search": "The learned potential PET-MAD-S v1.6.0 and then PET-OMat-S v1.0.0, corrected to this case's 20 r²SCAN+rVV10 points, proposed the structures. From 6 unlike places it found 1 site and traced 2 paths between sites, and 2 exchanges with one surface atom, of which DFT followed the lowest if it came within about 0.6 eV of the hops. Every energy here is DFT's, but which sites a saddle joins, and the stability of each point in other directions, rest on that corrected potential.", "left_out": "The energies have no zero-point or thermal part, and no spin–orbit coupling. The cell is neutral, and the surface has no defects but those named."}, "known_errors": ["No measurement on a strained, capped, alloyed or partly covered metal was compared. Against 87 measured barriers on flat faces, mostly of metals, r²SCAN+rVV10's median error is 26% (0.08 eV), more often too high than too low, which misses our mark of 20%. Between cases that share an adatom or a substrate and differ by over 0.1 eV, it has the right order in 169 of 186 pairs, with a mean error of 47% of the mean difference. The measurements have errors too, and those of different laboratories sometimes differ severalfold. On the 67 that all three have, the median errors are 25% in r²SCAN+rVV10, 26% in PBEsol and 19% in RPBE.", "Against 26 measured adsorption energies of metal atoms, nearly all on metals, r²SCAN+rVV10's median error is 26% (0.53 eV; always guessing the measured median gives 15%), and it binds too strongly in 21. That misses our mark of 10%.", "A harder search from other starts, begun on another potential, was made for 24 random cases of this sort. It changed none of 31 barriers by over 0.03 eV, and 2 more had a value in only one of the searches. Rearranged structures are only met by chance, and it met one over 0.1 eV below the usual search's lowest in 1 of those cases. In one its lowest site was 1.6 eV (20%) higher.", "In 15 random cases on flat metals, two more layers with a finer k-mesh and more vacuum changed barriers by a mean of 0.01 eV (2% of their mean size) and at most 0.03 eV, and adsorption energies by a mean of 0.04 eV (1% or less of their mean size) and at most 0.14 eV. In 1 case the larger cell gave no barrier. In one more the two cells' lowest sites were unlike structures, 2.8 eV apart.", "In 11 random cases on flat metals, a wider cell changed barriers by a mean of 0.01 eV (3% of their mean size) and at most 0.07 eV, and adsorption energies by a mean of 0.04 eV (1% of their mean size) and at most 0.11 eV. In one more the two cells' lowest sites were unlike structures, 1.1 eV apart."], "meanings": "An adsorption energy is from the clean slab and the free atom, and is negative where the atom binds. A barrier for hopping is the highest saddle on the lowest route that was found from the adatom's lowest site to a copy of it, less that site's energy. A structure counts as rearranged, and not as a site, if an atom of the slab has left its place, or if the adatom lies over 2 Å below where it would touch the slab from above (by covalent radii). In an exchange the adatom takes a surface atom's place, and that atom becomes the adatom. Its barrier also counts from the lowest site.", "doubts": ["Some of these results are doubtful; see the notes after them."], "energies_eV": {"barrier for hopping, in the easiest direction": {"r²SCAN+rVV10": 0.29, "PBEsol": 0.393, "RPBE": 0.249}, "barrier for exchange with a surface atom": {"r²SCAN+rVV10": 0.759, "PBEsol": 0.767, "RPBE": 0.401}, "adsorption energy": {"r²SCAN+rVV10": -2.739, "PBEsol": -3.211, "RPBE": -2.195}, "energy after an exchange, from the adatom's lowest site": {"r²SCAN+rVV10": -3.82}}, "agreement_between_methods": ["The barrier for hopping spans 0.144 eV among these 3 methods, or 46% of their mean size.", "The adsorption energy spans 1.016 eV among these 3 methods, or 37% of their mean size.", "Of the easiest hop and exchange, the easiest hop is lower in r²SCAN+rVV10, PBEsol and RPBE.", "They agree on the sign of each energy that more than one of them gives."], "rates_per_second": {"about": "At 25, 100, 250 and 400 °C, for crossing one copy of that saddle from the site that its barrier counts from, by transition-state theory with no tunnelling or recrossing. Every method takes r²SCAN+rVV10's prefactors, which treat the adatom alone, on a held slab, as a quantum harmonic oscillator. The prefactors haven't been checked against measurements, and an error of 0.1 eV in a barrier changes a rate 49-fold at 25 °C and 5.6-fold at 400 °C.", "hopping, in the easiest direction": {"prefactor": "1.7e12, 1.7e12, 1.7e12, 1.7e12 (from vibrations of 1.5, 2.0 and 3.0 THz at the site, and 1.7 and 3.1 THz across the saddle)", "r²SCAN+rVV10": "2.2e7, 2.1e8, 2.8e9, 1.2e10", "PBEsol": "3.9e5, 8.5e6, 2.8e8, 2.0e9", "RPBE": "1.1e8, 7.5e8, 6.9e9, 2.4e10", "fastest_over_slowest": "2.7e2, 88, 24, 12"}, "exchange with a surface atom": {"prefactor": "1.7e12, 1.7e12, 1.7e12, 1.7e12 (assumed to be that for hopping in the easiest direction, so these rates may be tenfold off or more)", "r²SCAN+rVV10": "2.6e-1, 9.7e1, 8.4e4, 3.6e6", "PBEsol": "1.9e-1, 7.6e1, 7.1e4, 3.1e6", "RPBE": "2.9e5, 6.6e6, 2.4e8, 1.7e9", "fastest_over_slowest": "1.5e6, 8.8e4, 3.4e3, 5.5e2"}}, "routes_in_r²SCAN+rVV10": {"barrier for hopping, in the easiest direction": "Routes of this height span the whole plane. On the corrected potential one of them has 1 move, of 2.7 Å, and advances by (0.9, -2.6) Å.", "barrier for exchange with a surface atom": "On the corrected potential the Ag atom that is pushed out ends 2.8 Å from where the adatom was, along [001]."}, "sites_and_saddles_in_r²SCAN+rVV10": {"lowest site": {"place": "a long bridge (the lattice's own site)", "nearest_neighbours_A": "2 Ag at 2.71, 1 Ag at 2.84, 1 Ag at 2.85", "height_over_the_clean_slab's_outermost_atom_A": 2.0, "most_displaced_atom_of_the_slab": "Ag, by 0.20 Å", "adatom's_Bader_charge_e": 0.29, "adatom's_Hirshfeld_moment_muB": 3.95, "cell's_moment_muB": 3.85, "change_in_the_work_function_eV": -0.26, "atoms_around_the_adatom_A": "W 0.00 0.00 0.00; Ag -1.02 -1.44 -2.06; Ag 1.02 1.44 -2.06; Ag -1.70 1.21 -1.93; Ag 1.71 -1.20 -1.94; Mo -0.03 0.02 -4.40; Ag 0.00 -3.94 -1.98; Ag -3.72 -1.32 -1.98; Ag 3.72 1.32 -1.98; Ag 0.00 3.95 -1.98"}, "saddle of the hop": {"energy_over_the_lowest_site_eV": 0.29, "place": "a short bridge", "nearest_neighbours_A": "2 Ag at 2.67, 2 Ag at 3.18", "height_over_the_clean_slab's_outermost_atom_A": 2.14, "most_displaced_atom_of_the_slab": "Ag, by 0.20 Å", "adatom's_Bader_charge_e": 0.24, "adatom's_Hirshfeld_moment_muB": 4.19, "cell's_moment_muB": 4.06, "change_in_the_work_function_eV": -0.32, "adatom's_rough_share_of_the_motion_along_the_path": 0.94, "atoms_around_the_adatom_A": "W 0.00 0.00 0.00; Ag -1.42 0.07 -2.27; Ag 1.42 -0.07 -2.26; Ag -0.41 -2.43 -2.01; Ag 0.42 2.43 -2.01; Ag -2.30 2.64 -2.11; Ag 2.31 -2.65 -2.12"}, "saddle of the exchange": {"energy_over_the_lowest_site_eV": 0.759, "nearest_neighbours_A": "1 Ag at 2.66, 1 Ag at 2.68, 1 Ag at 2.75, 1 Ag at 2.76", "height_over_the_clean_slab's_outermost_atom_A": 1.87, "most_displaced_atom_of_the_slab": "Ag, by 2.00 Å, with its neighbours 1 W at 2.66, 1 Ag at 2.72, 2 Ag at 2.73 Å", "adatom's_Bader_charge_e": 0.37, "adatom's_Hirshfeld_moment_muB": 3.7, "cell's_moment_muB": 3.71, "change_in_the_work_function_eV": -0.14, "adatom's_rough_share_of_the_motion_along_the_path": 0.26, "atoms_around_the_adatom_A": "W 0.00 0.00 0.00; Ag -1.57 -2.14 -0.24; Ag 1.02 1.48 -1.98; Ag 1.62 -1.18 -1.88; Ag -1.69 1.14 -1.86; Ag -0.05 -3.69 -1.90; Ag -3.52 -1.25 -1.91"}, "end of the exchange": {"energy_over_the_lowest_site_eV": -3.82, "place": "in the place of the atom that it pushed out", "nearest_neighbours_A": "1 Mo at 2.49, 1 Mo at 2.50, 1 Mo at 2.67, 1 Ag at 2.75, 4 Ag at 2.78", "height_over_the_clean_slab's_outermost_atom_A": -0.47, "most_displaced_atom_of_the_slab": "Ag, by 2.34 Å, with its neighbours 1 Ag at 2.75, 1 W at 2.75, 1 Ag at 2.86, 1 Ag at 2.90 Å", "adatom's_Bader_charge_e": 0.21, "adatom's_Hirshfeld_moment_muB": 0.0, "change_in_the_work_function_eV": -0.15, "atoms_around_the_adatom_A": "W 0.00 0.00 0.00; Mo -1.17 -1.12 -1.90; Mo 0.65 1.45 -1.93; Mo 1.56 -1.14 -1.84; Ag -0.76 -1.04 2.43; Ag 0.84 -2.57 0.62; Ag 2.72 -0.02 0.59; Ag -0.99 2.55 0.51; Ag -2.72 0.02 0.58; Ag 1.73 2.52 0.47; Mo -2.08 1.42 -1.89; Ag -1.90 -2.58 0.46; Mo -0.26 0.14 -4.08; Mo 3.38 1.40 -1.89; Mo -0.24 -3.71 -1.89"}}, "clean_surface": {"work_function_eV": {"r²SCAN+rVV10": 4.49, "PBEsol": 4.59, "RPBE": 4.25}, "top_layer's_d_band_centre_from_the_Fermi_level_eV": {"r²SCAN+rVV10": {"Ag": -4.49}}}, "free_atom": {"moment_muB": {"r²SCAN+rVV10": 6.0, "PBEsol": 6.0, "RPBE": 6.0}, "note": "Each is that method's lowest state, while the real atom has 4 unpaired electrons (by ASE's table)."}, "notes_on_the_results": {"doubts": ["The clean slab takes another structure in PBEsol than in r²SCAN+rVV10, so their values are for unlike surfaces."]}, "run_times": ["r²SCAN+rVV10 relaxation of a bulk metal in the DFT code (1 atoms): 9 s on 8 vCPUs (AMD EPYC).", "r²SCAN+rVV10 relaxation of a clean slab (64 atoms): 402 s on 16 vCPUs (AMD EPYC).", "search for sites and paths on the learned potential PET-MAD-S v1.6.0 (65 atoms): 115 s on 8 vCPUs (Intel Xeon).", "r²SCAN+rVV10 single points that steer the search in the DFT code, 6 runs (65 atoms): 117 to 393 s each on 16 vCPUs (AMD EPYC, Intel Xeon, Intel Xeon 6975P-C).", "search for sites and paths on the learned potential PET-OMat-S v1.0.0, corrected to the DFT points so far, 3 runs (65 atoms): 198 to 351 s each on 8 vCPUs (AMD EPYC, Intel Xeon).", "r²SCAN+rVV10 points that settle a minimum, and its search for lower states, in the DFT code, 2 runs (65 atoms): 461 to 640 s each on 16 vCPUs (Intel Xeon).", "r²SCAN+rVV10 points that settle a saddle, and its search for lower states, in the DFT code, 2 runs (65 atoms): 541 to 558 s each on 16 vCPUs (AMD EPYC).", "r²SCAN+rVV10 single point of a clean slab, with the search for lower states, in the DFT code (64 atoms): 471 s on 16 vCPUs (AMD EPYC).", "r²SCAN+rVV10 states of a free atom in the DFT code (1 atoms): 31 s on 8 vCPUs (AMD EPYC).", "r²SCAN+rVV10 single points for the adatom's vibrations in the DFT code, 2 runs (65 atoms): 516 to 807 s each on 16 vCPUs (AMD EPYC, Intel Xeon 6975P-C).", "PBEsol relaxation of a bulk metal in the DFT code (1 atoms): 7 s on 8 vCPUs (AMD EPYC).", "PBEsol relaxation of a clean slab, 2 runs (64 atoms): 22 to 222 s each on 16 vCPUs (AMD EPYC).", "PBEsol single point of a clean slab, with the search for lower states, in the DFT code (64 atoms): 315 s on 16 vCPUs (AMD EPYC).", "PBEsol states of a free atom in the DFT code (1 atoms): 13 s on 8 vCPUs (AMD EPYC).", "PBEsol points that settle a minimum, and its search for lower states, in the DFT code (65 atoms): 270 s on 16 vCPUs (AMD EPYC).", "PBEsol points that settle a saddle, and its search for lower states, in the DFT code, 2 runs (65 atoms): 367 to 445 s each on 16 vCPUs (AMD EPYC, Intel Xeon).", "RPBE relaxation of a bulk metal in the DFT code (1 atoms): 7 s on 8 vCPUs (AMD EPYC).", "RPBE relaxation of a clean slab, 2 runs (64 atoms): 25 to 215 s each on 16 vCPUs (AMD EPYC).", "RPBE single point of a clean slab, with the search for lower states, in the DFT code (64 atoms): 284 s on 16 vCPUs (AMD EPYC).", "RPBE states of a free atom in the DFT code (1 atoms): 13 s on 8 vCPUs (AMD EPYC).", "RPBE points that settle a minimum, and its search for lower states, in the DFT code (65 atoms): 544 s on 16 vCPUs (Intel Xeon).", "RPBE points that settle a saddle, and its search for lower states, in the DFT code, 2 runs (65 atoms): 302 to 441 s each on 16 vCPUs (AMD EPYC, Intel Xeon)."]}